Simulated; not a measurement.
{"material": "amorphous AlN", "defect": "interstitial N", "method": "These results are calculated by density functional theory, in the hybrid HSE06 unless a key names another functional. The film is modelled by 6 periodic cells, with no surface, which were chosen from 12 for a low energy and a wide gap. First the learned potential PET-MAD-S 1.6 quenched them from the melt at about 100 K/ps, with springs to keep hot anions from pairing. r²SCAN then aged each by keeping whichever of over 100 local disturbances lowered it, and r²SCAN+rVV10 relaxed it to zero stress. Plain r²SCAN then relaxed its atoms once more. Each site is a random hollow of a cell. The film only relaxes about the defect, and isn't melted or annealed with it. The search can move the defect by a bond or more, and to another place at each charge. Our plane-wave PAW DFT code relaxed each charge at fixed volume and spin, first in r²SCAN (500 eV) from distorted starts and from the neighbouring charges' structures, and then in HSE06 (450 eV) from the best of those, at the k-point (¼, ¼, ¼), with Γ too for the band edges. Spin–orbit coupling and zero-point motion are left out. Charged cells have Kumagai and Oba's correction, and vertical levels that of Gake et al., both in our own code, with the film's dielectric constants from perturbation theory in r²SCAN, at Γ in one to three of its cells. A carrier that is trapped away from the defect gets a point charge of its own, even in a neutral cell. Where such a neutral has one pair and no spin, the defect's point charge is shifted by the dipole of the ions' moves. With a distant carrier the correction is rough, and can be off by more than the error stated below.", "known_error": "In our tests, mostly on vacancies, H and main-group guests in oxides and nitrides, a site's thermodynamic level in HSE06 moved by 0.05 eV in VASP at the same structures (root mean square), by 0.2 in a cell four times as large, and by 0.2 with 60% more starts, which moved a mean of six sites by 0.1. Most hardly moved, and a few by 1 eV or more. Those starts moved HSE06's vertical levels by 0.4 eV, and formation energies in both HSE06 and r²SCAN by 0.2, apart from two sites in Si₃N₄. Where we compared them, HSE06's gaps of such cells lay from about 1.5 eV under measured ones (SiO₂ and AlN) to about 1 over (Nb₂O₅), so whether a level near an edge is in a real film's gap isn't settled.", "check_against_measurements": "We found no measured level of an identified defect in an amorphous nitride. In HSE06, eleven vertical levels in amorphous oxides were 0.9 eV from measured absorption, photoemission and detrapping energies (root mean square), which misses our bar of 0.6, though an absorption also has the attraction that these leave out. The error in a change was 1.2 eV, against 2.1 for predicting none. HSE06's thermodynamic levels in two silicate glasses failed against redox potentials in melts: under 80% of pairs were in order, and changes were worse than predicting none. A melt compensates each charge and these cells don't, and the errors follow the defect's charge, by about 1 eV for each unit.", "definitions": "A level is the Fermi level at which two relaxed charges are equal in energy, whatever barrier lies between them. A vertical level keeps the atoms of its first charge, and has no attraction between electron and hole. Each method's edges are its own highest filled and lowest empty levels of the same cell with nothing added. They can be tail states, and they and the film's own traps can lie on the miscoordinated atoms that a fast quench leaves. U is the level at which a charge gains an electron less that at which it loses one. It is given only at sites where every carrier is on or beside the defect, so its mean needn't be the difference of the mean levels. A carrier counts as spread if under about half of it lies in a sphere of 15 atoms' volume. So small a cell can't hold a shallow, hydrogen-like state. A state with no unpaired electron is spin-restricted. Some vertical levels' final states were also tried with two unpaired electrons, of parallel or opposed spins, and the lowest that is on or beside the defect counts. Each method has its own state of each charge, which is the lowest that it found before any correction, except that one with a spread carrier has to be 0.7 eV lower to count, and one with a carrier trapped elsewhere 0.5 eV. Charges that weren't tried can be lower, as the film itself can trap further carriers. A bond is any contact within 0.45 Å of the covalent radii's sum that no third atom bridges at over 80°. But two cations, or two anions, that have two N or O neighbours in common count as bonded only if they share a filled orbital near the gap. Formation energies have the Fermi level at the method's own valence edge, and exchange atoms with N₂ molecules. They leave out what the glass itself gained, where undoing the defect shows a gain.", "charges_tried": ["+1", "0", "−1", "−2", "−3"], "sites": 6, "levels": [{"charges": "+1/0", "above_valence_edge_in_hse06_ev": null, "below_conduction_edge_in_hse06_ev": null, "above_valence_edge_by_site_in_hse06_ev": [1.24, 1.19, 0.98, null, null, 1.16], "above_valence_edge_in_r2scan_ev": null, "notes_on_hse06": ["At 1 of the 6 sites there is no value, as at charge +1 and 0 two holes may do better in the bond that they make in the cell with nothing added, which the search didn't settle.", "At 1 of the 6 sites there is no value, as at charge +1 two holes may do better in the bond that they make in the cell with nothing added, which the search didn't settle."]}, {"charges": "0/−1", "above_valence_edge_in_hse06_ev": null, "below_conduction_edge_in_hse06_ev": null, "above_valence_edge_by_site_in_hse06_ev": [1.49, 1.08, 1.52, null, 0.85, 1.07], "above_valence_edge_where_all_carriers_are_on_or_beside_the_defect_in_hse06_ev": null, "above_valence_edge_in_r2scan_ev": null, "notes_on_hse06": ["At 1 of the 6 sites there is no value, as at charge 0 two holes may do better in the bond that they make in the cell with nothing added, which the search didn't settle.", "At 1 of the 6 sites a carrier lies mainly on the film's atoms beyond the defect's first neighbours at charge 0, in a trap that the film has anyway or that the defect made, or the defect has moved."]}, {"charges": "−1/−2", "above_valence_edge_in_hse06_ev": {"mean": 2.91, "standard_deviation": 0.7, "sites": 6}, "below_conduction_edge_in_hse06_ev": {"mean": 0.6, "standard_deviation": 0.8, "sites": 6}, "above_valence_edge_by_site_in_hse06_ev": [2.41, 3.53, 3.24, 1.78, 3.55, 2.98], "above_valence_edge_in_r2scan_ev": {"mean": 2.11, "standard_deviation": 0.71, "sites": 6}, "notes_on_hse06": ["At 2 of the 6 sites it lies above the conduction edge, so charge −2 is at best metastable."]}, {"charges": "−2/−3", "above_valence_edge_in_hse06_ev": {"mean": 2.11, "standard_deviation": 0.44, "sites": 6}, "below_conduction_edge_in_hse06_ev": {"mean": 1.41, "standard_deviation": 0.51, "sites": 6}, "above_valence_edge_by_site_in_hse06_ev": [2.0, 1.91, 1.82, 1.73, 2.93, 2.27], "above_valence_edge_in_r2scan_ev": {"mean": 1.62, "standard_deviation": 0.45, "sites": 6}}, {"charges": "+1/−1", "above_valence_edge_in_hse06_ev": null, "below_conduction_edge_in_hse06_ev": null, "above_valence_edge_by_site_in_hse06_ev": [1.37, 1.13, 1.25, null, null, 1.12], "above_valence_edge_in_r2scan_ev": null, "notes_on_hse06": ["At 2 of the 6 sites there is no value, as at charge +1 two holes may do better in the bond that they make in the cell with nothing added, which the search didn't settle."]}, {"charges": "−1/−3", "above_valence_edge_in_hse06_ev": {"mean": 2.51, "standard_deviation": 0.5, "sites": 6}, "below_conduction_edge_in_hse06_ev": {"mean": 1.0, "standard_deviation": 0.6, "sites": 6}, "above_valence_edge_by_site_in_hse06_ev": [2.21, 2.72, 2.53, 1.76, 3.24, 2.63], "above_valence_edge_in_r2scan_ev": {"mean": 1.87, "standard_deviation": 0.5, "sites": 6}}], "vertical_levels": [{"from_charge": "+1", "to_charge": "0", "above_valence_edge_in_hse06_ev": null, "below_conduction_edge_in_hse06_ev": null, "above_valence_edge_by_site_in_hse06_ev": [2.71, 2.38, 2.07, null, null, null], "notes_on_hse06": ["At 3 of the 6 sites there is no value, as a carrier lay away from the defect, the orbital nearest the gap wasn't the defect's, the changed state wasn't found on it, a calculation failed, or a relaxed state is in doubt. Any mean leaves such sites out."]}, {"from_charge": "0", "to_charge": "+1", "above_valence_edge_in_hse06_ev": {"mean": 0.02, "standard_deviation": 0.06, "sites": 2}, "below_conduction_edge_in_hse06_ev": {"mean": 3.44, "standard_deviation": 0.01, "sites": 2}, "above_valence_edge_by_site_in_hse06_ev": [null, 0.06, -0.02, null, null, null], "notes_on_hse06": ["At 4 of the 6 sites there is no value, as a carrier lay away from the defect, the orbital nearest the gap wasn't the defect's, the changed state wasn't found on it, a calculation failed, or a relaxed state is in doubt. Any mean leaves such sites out.", "At 1 of the 6 sites it lies within the valence band."]}, {"from_charge": "0", "to_charge": "−1", "above_valence_edge_in_hse06_ev": null, "below_conduction_edge_in_hse06_ev": null, "above_valence_edge_by_site_in_hse06_ev": [2.9, 3.53, 3.2, null, null, 2.59], "notes_on_hse06": ["At 1 of the 6 sites it lies within the conduction band.", "At 2 of the 6 sites there is no value, as a carrier lay away from the defect, the orbital nearest the gap wasn't the defect's, the changed state wasn't found on it, a calculation failed, or a relaxed state is in doubt. Any mean leaves such sites out."]}, {"from_charge": "−1", "to_charge": "0", "above_valence_edge_in_hse06_ev": {"mean": 0.1, "sites": 1}, "below_conduction_edge_in_hse06_ev": {"mean": 3.32, "sites": 1}, "above_valence_edge_by_site_in_hse06_ev": [null, null, 0.1, null, null, null], "notes_on_hse06": ["At 5 of the 6 sites there is no value, as a carrier lay away from the defect, the orbital nearest the gap wasn't the defect's, the changed state wasn't found on it, a calculation failed, or a relaxed state is in doubt. Any mean leaves such sites out."]}, {"from_charge": "−2", "to_charge": "−1", "above_valence_edge_in_hse06_ev": {"mean": 0.65, "standard_deviation": 0.22, "sites": 3}, "below_conduction_edge_in_hse06_ev": {"mean": 2.86, "standard_deviation": 0.4, "sites": 3}, "above_valence_edge_by_site_in_hse06_ev": [0.42, null, 0.68, null, 0.86, null], "notes_on_hse06": ["At 3 of the 6 sites there is no value, as a carrier lay away from the defect, the orbital nearest the gap wasn't the defect's, the changed state wasn't found on it, or a calculation failed. Any mean leaves such sites out."]}, {"from_charge": "−2", "to_charge": "−3", "above_valence_edge_in_hse06_ev": {"mean": 3.55, "standard_deviation": 0.41, "sites": 6}, "below_conduction_edge_in_hse06_ev": {"mean": -0.03, "standard_deviation": 0.51, "sites": 6}, "above_valence_edge_by_site_in_hse06_ev": [3.27, 3.49, 3.73, 2.99, 4.18, 3.63], "notes_on_hse06": ["At 3 of the 6 sites it lies within the conduction band."]}, {"from_charge": "−3", "to_charge": "−2", "above_valence_edge_in_hse06_ev": {"mean": 1.26, "standard_deviation": 0.51, "sites": 4}, "below_conduction_edge_in_hse06_ev": {"mean": 2.28, "standard_deviation": 0.63, "sites": 4}, "above_valence_edge_by_site_in_hse06_ev": [1.02, null, null, 0.77, 1.94, 1.33], "notes_on_hse06": ["At 2 of the 6 sites there is no value, as a carrier lay away from the defect, the orbital nearest the gap wasn't the defect's, the changed state wasn't found on it, or a calculation failed. Any mean leaves such sites out."]}], "u_by_charge_in_hse06_ev": {"0": null, "−1": null, "−2": {"mean": -0.8, "standard_deviation": 0.6, "sites": 6}}, "states_in_hse06": [{"charge": "+1", "sites_by_where_its_carriers_lie": null, "sites_where_it_is_the_lowest_of_the_charges_tried_somewhere_in_the_gap": 4, "sites_where_the_lowest_charge_is_unknown_as_one_has_no_energy": 2, "sites_by_unpaired_electrons": null, "sites_by_element_with_most_spin": null, "sites_with_a_new_bond_between_anions": null, "formation_energy_in_hse06_ev": null, "formation_energy_in_r2scan_ev": null}, {"charge": "0", "sites_by_where_its_carriers_lie": null, "sites_where_it_is_the_lowest_of_the_charges_tried_somewhere_in_the_gap": 2, "sites_where_the_lowest_charge_is_unknown_as_one_has_no_energy": 2, "sites_by_unpaired_electrons": null, "sites_by_element_with_most_spin": null, "sites_with_a_new_bond_between_anions": null, "formation_energy_in_hse06_ev": null, "formation_energy_in_r2scan_ev": null}, {"charge": "−1", "sites_by_where_its_carriers_lie": {"on or beside the defect": 6}, "sites_where_it_is_the_lowest_of_the_charges_tried_somewhere_in_the_gap": 4, "sites_where_the_lowest_charge_is_unknown_as_one_has_no_energy": 2, "sites_by_unpaired_electrons": {"0": 6}, "sites_with_a_new_bond_between_anions": {"N–N": 6}, "formation_energy_in_hse06_ev": {"mean": 2.95, "standard_deviation": 0.55, "sites": 6}, "formation_energy_in_r2scan_ev": {"mean": 2.22, "standard_deviation": 0.56, "sites": 6}}, {"charge": "−2", "sites_by_where_its_carriers_lie": {"on or beside the defect": 6}, "sites_where_it_is_the_lowest_of_the_charges_tried_somewhere_in_the_gap": 0, "sites_where_the_lowest_charge_is_unknown_as_one_has_no_energy": 2, "sites_by_unpaired_electrons": {"1": 6}, "sites_by_element_with_most_spin": {"N": 6}, "formation_energy_in_hse06_ev": {"mean": 5.86, "standard_deviation": 0.66, "sites": 6}, "formation_energy_in_r2scan_ev": {"mean": 4.34, "standard_deviation": 0.66, "sites": 6}}, {"charge": "−3", "sites_where_it_is_the_lowest_of_the_charges_tried_somewhere_in_the_gap": 4, "sites_where_the_lowest_charge_is_unknown_as_one_has_no_energy": 2, "sites_by_unpaired_electrons": {"0": 6}, "formation_energy_in_hse06_ev": {"mean": 7.98, "standard_deviation": 0.71, "sites": 6}, "formation_energy_in_r2scan_ev": {"mean": 5.96, "standard_deviation": 0.72, "sites": 6}}], "film": {"cells": 6, "atoms_in_a_cell": {"Al": 54, "N": 54}, "atoms_of_all_its_cells_by_number_of_bonds_in_r2scan": {"Al": {"3": 6, "4": 301, "5": 17}, "N": {"3": 14, "4": 291, "5": 19}}, "density_in_r2scan_rvv10_g_per_cm3": 3.12, "static_dielectric_constant_in_r2scan": 9.81, "electronic_dielectric_constant_in_r2scan": 4.37, "gap_in_hse06_ev": 3.52, "gap_in_r2scan_ev": 2.77, "cells_found_to_trap_one_hole_stably_with_nothing_added_in_hse06": "6 of 6", "level_of_that_hole_above_valence_edge_in_hse06_ev": {"mean": 0.6, "standard_deviation": 0.09, "sites": 6}, "cells_found_to_trap_one_electron_stably_with_nothing_added_in_hse06": "5 of 6", "level_of_that_electron_above_valence_edge_in_hse06_ev": {"mean": 3.32, "standard_deviation": 0.23, "sites": 6}}, "run_times": ["a batch of r²SCAN relaxations in our DFT code, 243 runs (108 to 109 atoms): 9 to 661 s each on 16 vCPUs (AMD EPYC, Intel Xeon).", "a batch of r²SCAN single points in our DFT code, 6 runs (108 atoms): 7 to 10 s each on 16 vCPUs (AMD EPYC).", "a batch of HSE06 relaxations in our DFT code, 56 runs (2 to 109 atoms): 13 to 510 s each on 16 vCPUs (AMD EPYC, Intel Xeon).", "a batch of HSE06 single points in our DFT code, 12 runs (108 to 109 atoms): 16 to 479 s each on 16 vCPUs (AMD EPYC).", "a further HSE06 single point in our DFT code, 2 runs (109 atoms): 225 to 436 s each on 8 vCPUs (Intel Xeon).", "a further HSE06 single point in our DFT code, with no result (109 atoms): 4 s on 8 vCPUs (Intel Xeon)."]}